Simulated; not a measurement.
{"formula": "SrCuSbS3", "space_group": "Pbam", "property": "spin–orbit splittings at the band edges", "method": {"name": "r²SCAN with spin–orbit coupling", "program": "dft", "known_error": "In our tests on 11 semiconductors with no atom heavier than tellurium, r²SCAN's split-off energies were typically 5% under the measured ones (in Carrier and Wei, arXiv:cond-mat/0403409), while its gaps are usually too narrow, and its spin splittings have had only one test against measurement (Sakano et al., arXiv:1205.3005)."}, "notes": ["The bands, and so the gap, were made self-consistent with spin–orbit coupling, with no atom moved.", "The crystal has an inversion, which with time reversal keeps every level twofold, so no band's spins are split.", "Coordinates of k are in the reciprocal axes of the conventional cell.", "The remaining notes are on the crystal's structure and ground state.", "r²SCAN puts Cu's and Ag's filled d levels too high, so such a compound's gap is typically 0.6 to 1.1 eV too narrow, and can close."], "values": {"r²SCAN_gap_without_the_coupling_eV": 1.27, "r²SCAN_gap_with_the_coupling_eV": 1.25, "valence_top_at": "Γ", "conduction_bottom_at": "zone-boundary point k = (0, 0, 0.5)", "valence_spin_splitting_meV": 0, "valence_spin_splitting_coefficient_α_eV_Å": 0, "conduction_spin_splitting_meV": 0, "conduction_spin_splitting_coefficient_α_eV_Å": 0}, "structure": {"cell": {"a": 11.354, "b": 12.172, "c": 8.177}, "sites": [["Sr", "4g", -0.0003, 0.1687, 0], ["Sr", "4h", 0.1697, 0.5137, 0.5], ["Cu", "8i", 0.2278, 0.3221, 0.2438], ["Sb", "4g", 0.1948, 0.5346, 0], ["Sb", "4h", 0.0088, 0.7845, 0.5], ["S", "4g", 0.243, 0.734, 0], ["S", "4h", 0.2217, 0.7547, 0.5], ["S", "8i", 0.0227, 0.3488, 0.2782], ["S", "8i", 0.163, 0.9897, 0.2164]], "relaxed_in": "r²SCAN", "starting_structure": "a guess, made by putting other elements into another crystal's structure, and relaxing or resizing it with learned potentials"}, "ground_state": {"method": "r²SCAN", "program": "dft", "energy_above_hull_meV_per_atom": 3, "magnetic_order": "none"}, "notes_on_the_results": {"notes": ["Without the coupling, neither edge is a threefold level that lies clear of the other bands, so no split-off energy is given."]}, "run_times": {"this_property": ["r²SCAN+SOC single point with band energies (48 atoms, 12 k-points, with a search for the band edges over many further k-points): 2.7 min on 16 vCPUs (Intel Xeon)."]}}